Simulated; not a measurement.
{"formula": "K2CdI2F2", "space_group": "I4/mmm", "property": "relaxed structure and formation energy", "method": {"name": "r²SCAN+rVV10", "program": "dft"}, "notes": ["A learned potential took the relaxation's first steps, and DFT finished it. No distortion of lower symmetry was looked for, except any that an order of spins or orbitals brings, so the crystal may be unstable against one.", "The values with spin–orbit coupling rest on a further run, with no atom moved. All the others leave it out.", "The hull is built from a list of measured and predicted phases of these elements, in the same method. Most of those were relaxed by a learned potential and then loosely by DFT, which in a few left the potential's cell as it was.", "The formation energy is relative to bcc K, hcp Cd, solid I₂ and F₂ molecules.", "Our list of phases has no other structure of this formula, so none was compared.", "The gap of a halide in r²SCAN+rVV10 is typically 25 to 35% too narrow, by our tests.", "With spin–orbit coupling a gap in r²SCAN+rVV10 is usually too narrow, so it needn't be nearer the real one than the gap without."], "values": {"formation_energy_eV_per_atom": -2.048, "energy_above_hull_meV_per_atom": 4, "cohesive_energy_eV_per_atom": 3.17, "band_gap_eV": 3.09, "gap_is_direct": false, "least_direct_gap_eV": 3.13, "density_g_per_cm3": 4.39, "volume_Å3_per_atom": 26.09, "magnetic_order": "none", "formation_energy_with_spin_orbit_eV_per_atom": -2.039, "band_gap_with_spin_orbit_eV": 2.78, "least_direct_gap_with_spin_orbit_eV": 2.82, "dimensions_of_bonding": 3, "is_polar": false, "nearest_neighbours_Å": {"Cd–F": 2.32, "Cd–I": 2.85, "K–F": 2.91}, "neighbours": {"K": "4 F at 2.91 Å, 5 I (4 at 3.45 and 1 at 3.89 Å), 1 K at 3.53 Å and 4 Cd at 3.72 Å", "Cd": "4 F at 2.32 Å and 2 I at 2.85 Å [CdF₄I₂ octahedron]", "I": "1 Cd at 2.85 Å and 5 K (4 at 3.45 and 1 at 3.89 Å)", "F": "2 Cd at 2.32 Å (180° apart) and 4 K at 2.91 Å"}, "lowest_mixture_of_other_formulas": [{"formula": "KI", "space_group": "Fm-3m", "share_of_atoms": 0.571, "formation_energy_eV_per_atom": -1.693, "structure_is_from": "the Materials Project"}, {"formula": "CdF2", "space_group": "Fm-3m", "share_of_atoms": 0.429, "formation_energy_eV_per_atom": -2.529, "structure_is_from": "the Materials Project"}], "energy_above_that_mixture_meV_per_atom": 4}, "structure": {"cell": {"a": 4.634, "c": 17.009}, "sites": [["K", "4e", 0, 0, 0.3963], ["Cd", "2a", 0, 0, 0], ["I", "4e", 0, 0, 0.1676], ["F", "4c", 0, 0.5, 0]], "relaxed_in": "r²SCAN+rVV10", "before_relaxation": {"source": "a calculated one, made by putting other elements into a structure from the Materials Project or the Crystallography Open Database and relaxing it with the learned potential PET-OMat", "space_group": "I4/mmm", "cell": {"a": 4.768, "c": 18.391}, "sites": [["K", "4e", 0, 0, 0.4009], ["Cd", "2a", 0, 0, 0], ["I", "4e", 0, 0, 0.1564], ["F", "4c", 0, 0.5, 0]]}}, "notes_on_the_results": {"notes": ["Through its 2 I and 4 F, Cd shares corners with 4 Cd (Cd–F–Cd 180°). That count leaves out K.", "The crystal's strongest bonds, judged by their lengths, formed layers before its relaxation, and now form a three-dimensional network. A bond that joins them, K–I, has shortened from 4.50 to 3.89 Å.", "The relaxed crystal is itself among the listed phases, one from our own calculations.", "No moments survive from a start with parallel spins.", "The band gap is indirect, from the zone-boundary point k = (0, 0, 1) to Γ. The least direct gap lies at Γ. Here k is in the reciprocal axes of the conventional cell."], "on_the_method": {"known_error": "On compounds with a large volume per atom in our tests, it missed measured formation enthalpies by 0.06 eV per atom and volumes by 1.7% on average. Its competing phases and elements may have used any of our builds. Put on one zero, their energies agreed within 0.13 meV per atom in nine of ten, but about one magnetic run in fifty ended in another state."}}, "run_times": {"relaxation_and_ground_state": ["r²SCAN+rVV10 single point, 2 runs (7 atoms): 7 s (36 k-points) and 10 s (75 k-points, spin-polarised) on 4 vCPUs (Intel Xeon).", "r²SCAN+rVV10 relaxation (7 atoms, 75 k-points, 7 steps): 19 s on 4 vCPUs (Intel Xeon).", "r²SCAN+rVV10 relaxation (7 atoms, 243 k-points, 2 steps): 3 s on 16 vCPUs (AMD EPYC).", "r²SCAN+rVV10 single point with band energies, 2 runs (7 atoms, 75 k-points): 8 s (bands at 6 k-points) and 13 s (bands at 55 k-points) on 4 vCPUs (Intel Xeon).", "r²SCAN+rVV10+SOC single point with band energies (7 atoms, 36 k-points, bands at 9 k-points): 17 s on 4 vCPUs (Intel Xeon).", "r²SCAN+rVV10+SOC single point with band energies (7 atoms, 36 k-points, with a search for the band edges over many further k-points): 9 s on 16 vCPUs (Intel Xeon).", "Together these used 8.1 vCPU-minutes."]}}